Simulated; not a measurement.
{"material": "amorphous In₆₂Sn₂₄W₁₄ oxide", "family": "amorphous oxide semiconductors", "design": {"base": "In", "second": "Sn", "second_percent": 24, "third": "W", "third_percent": 14, "fourth": null, "fourth_percent": 0}, "nominal_atomic_percent": {"In": 21.91, "O": 64.66, "Sn": 8.48, "W": 4.95}, "method": "One cell of this glass, which learned potentials quenched from the melt and DFT then relaxed. One cell's values scatter about the glass's. Springs kept the hot anions from pairing. So fast a quench leaves more disorder than a real glass has, and the composition may really crystallise or unmix. VASP then calculated the cells in r²SCAN+rVV10 at one k-point, without spin. A cell counts as relaxed if no force is over 0.15 eV/Å. A learned potential proposes how the ions follow a strain or a field, and directions in which it slides are pinned. That can leave one cell's modulus a fifth too high. The moduli are Voigt's averages, an upper bound. Neighbours are counted within 1.32 times the cation's usual distance to its three nearest anions, and their means are over the cations. The mean bond length averages each kind of bond's median. The formation energy is from the elements' crystals and molecules, whose runs had their own cutoff and k-meshes, with no correction. The electrons' responses are plain r²SCAN's. ε∞ is from our DFT code, by perturbation theory on a 3×3×3 mesh, with the cells as VASP had relaxed them. The ions' part of κ is VASP's, with Born charges from a finite field at one k-point. The spectrum is VASP's, of independent electrons on a 3×3×3 mesh, with the empty bands raised by HSE06's shift. Tauc's line is fitted where α is 30,000 to 200,000 per cm, and no gap is given where it ends well below the cells' lowest transitions. The index is at 633 nm, from our DFT code's ε∞, with that spectrum's dispersion.", "check_against_measurements": {"summary": "Against measurements on dense films and bulk glasses of oxides and oxynitrides, this method's mean error, and its root-mean-square error in a change, were: density 1% low and 5% (45 cases); Young's modulus 18% low and 21% (29 cases); index 1% high and 3% (34 cases); dielectric constant κ 3% low and 37% (76 cases); Tauc gap 13% low and 23% (31 cases, and 1 with no value). Over amorphous materials of all sorts, they were 1% high and 2% for 50 bond lengths, and 1% high and 13% for 53 coordination numbers. No formation energy or thermal conductivity was compared. Those cases had ε∞ from VASP's finite field at one k-point, so the index and κ with our DFT code's ε∞ haven't been compared with measurements.", "properties": {"density": {"bar": "met", "least_change_taken_as_resolved": "12%"}, "Young's modulus": {"bar": "missed, with an error in a change of 21% (23% among films), against a bar of 11% and 64% for predicting no change", "least_change_taken_as_resolved": "26%"}, "refractive index": {"bar": "missed, with an error in a change of 4.1% among films, against a bar of 3.5% and 19% for predicting no change", "least_change_taken_as_resolved": "7%"}, "dielectric constant κ": {"bar": "missed, with an error in a change of 37% (45% among films), against a bar of 15% and 90% for predicting no change", "least_change_taken_as_resolved": "57%"}, "mean bond length": {"bar": "missed, with an error in a change of 2.7% among films, against a bar of 2% and 22% for predicting no change", "least_change_taken_as_resolved": "4%"}, "mean coordination number": {"bar": "missed, with an error in a change of 13% (15% among films), against a bar of 10% and 69% for predicting no change", "least_change_taken_as_resolved": "17%"}}}, "atoms_in_the_cell": {"In": 22, "O": 64, "Sn": 8, "W": 5}, "density_g_per_cm3": 6.814, "youngs_modulus_gpa": 105.211, "mean_coordination": 5.657, "mean_bond_length_angstrom": 2.101, "formation_energy_ev_per_atom": -1.867, "static_dielectric_constant": 14.474, "refractive_index": 2.117, "tauc_gap_ev": 2.851, "bulk_modulus_gpa": 97.735, "shear_modulus_gpa": 39.835, "electronic_dielectric_constant": 4.264, "hse06_gap_between_levels_at_gamma_ev": 2.743, "failures": [], "structure_from_the_learned_potential": {"cubic_cell_side_angstrom": 11.016, "positions_angstrom": {"In": [[1.742, 10.403, 9.419], [0.633, 1.229, 3.475], [2.651, 10.081, 6.291], [9.99, 9.179, 6.73], [3.912, 7.826, 8.9], [7.9, 0.768, 7.612], [1.524, 7.743, 0.846], [4.786, 8.676, 1.101], [5.353, 5.716, 6.174], [10.07, 6.996, 4.151], [8.676, 5.958, 7.727], [5.566, 10.64, 3.773], [7.039, 6.605, 3.342], [4.013, 7.782, 4.128], [1.0, 3.53, 1.146], [6.272, 3.484, 8.804], [10.962, 1.098, 7.266], [9.533, 2.927, 10.226], [2.572, 2.948, 8.3], [8.92, 3.866, 2.217], [4.951, 0.391, 9.004], [2.206, 6.27, 6.092]], "O": [[3.451, 9.925, 8.287], [0.297, 1.973, 5.453], [5.504, 1.813, 1.086], [5.927, 10.247, 10.625], [2.104, 8.272, 5.173], [9.468, 1.877, 8.483], [8.163, 9.514, 7.983], [0.391, 6.634, 10.496], [10.318, 5.01, 8.567], [1.89, 10.869, 4.501], [7.39, 5.324, 1.643], [4.468, 2.441, 8.8], [7.097, 10.758, 2.35], [1.432, 1.305, 8.664], [10.195, 4.344, 0.625], [1.463, 3.981, 9.824], [3.016, 5.969, 9.719], [6.508, 7.758, 0.185], [6.866, 1.453, 9.498], [3.813, 5.868, 4.71], [0.271, 7.798, 2.499], [10.396, 9.221, 4.566], [4.913, 1.632, 4.169], [9.472, 4.138, 6.077], [5.9, 8.318, 8.421], [9.399, 0.126, 6.303], [4.137, 10.82, 2.109], [0.059, 1.675, 0.228], [8.314, 7.047, 9.521], [8.259, 2.653, 3.915], [1.283, 6.921, 7.929], [4.565, 9.55, 5.351], [9.748, 0.305, 2.664], [1.582, 4.291, 6.983], [3.209, 8.541, 10.725], [3.152, 1.296, 6.48], [0.67, 5.773, 4.753], [3.297, 0.613, 10.63], [3.704, 3.37, 0.435], [9.502, 7.235, 6.331], [1.092, 10.648, 2.038], [5.977, 10.983, 7.252], [4.531, 3.676, 6.383], [7.256, 10.141, 5.0], [0.773, 10.013, 7.447], [6.952, 4.918, 7.274], [7.194, 2.471, 6.413], [5.652, 8.332, 2.969], [8.655, 10.365, 10.933], [5.431, 5.074, 10.088], [2.452, 3.237, 4.482], [8.519, 8.037, 3.076], [2.135, 5.398, 1.17], [3.923, 6.876, 7.138], [6.472, 7.391, 5.504], [2.895, 8.407, 2.433], [0.001, 3.262, 3.125], [7.971, 4.317, 9.726], [2.362, 2.07, 2.073], [8.356, 2.247, 0.871], [8.824, 5.329, 3.848], [4.631, 6.213, 1.32], [6.484, 4.715, 4.583], [0.468, 9.476, 10.702]], "Sn": [[7.174, 0.711, 0.522], [6.313, 9.113, 6.552], [8.635, 9.949, 3.57], [7.184, 5.863, 10.788], [10.512, 10.872, 0.784], [1.264, 9.224, 3.508], [7.409, 8.895, 9.775], [0.382, 3.891, 5.162]], "W": [[3.774, 1.313, 1.182], [3.735, 5.153, 0.238], [0.862, 5.638, 9.136], [7.859, 3.692, 5.276], [3.807, 2.466, 5.309]]}}, "structure_relaxed_by_dft": {"cubic_cell_side_angstrom": 10.971, "positions_angstrom": {"In": [[1.777, 10.323, 9.409], [0.637, 1.224, 3.462], [2.654, 10.044, 6.261], [9.978, 9.118, 6.709], [3.946, 7.796, 8.884], [7.894, 0.749, 7.576], [1.492, 7.717, 0.826], [4.759, 8.733, 1.084], [5.33, 5.727, 6.151], [10.007, 6.945, 4.129], [8.702, 5.892, 7.722], [5.55, 10.64, 3.772], [6.968, 6.565, 3.3], [3.986, 7.76, 4.084], [0.975, 3.545, 1.166], [6.24, 3.46, 8.68], [10.949, 1.06, 7.248], [9.513, 2.959, 10.151], [2.57, 2.931, 8.274], [8.861, 3.828, 2.213], [4.941, 0.386, 8.962], [2.187, 6.249, 6.058]], "O": [[3.476, 9.883, 8.24], [0.33, 1.953, 5.448], [5.509, 1.812, 1.092], [5.894, 10.192, 10.582], [2.088, 8.234, 5.148], [9.461, 1.846, 8.454], [8.162, 9.467, 7.957], [0.349, 6.615, 10.438], [10.289, 4.875, 8.612], [1.896, 10.822, 4.474], [7.324, 5.268, 1.628], [4.454, 2.424, 8.801], [7.068, 10.707, 2.325], [1.477, 1.264, 8.627], [10.13, 4.36, 0.63], [1.535, 3.964, 9.834], [2.954, 6.003, 9.68], [6.424, 7.707, 0.151], [6.855, 1.434, 9.447], [3.798, 5.84, 4.673], [0.25, 7.738, 2.484], [10.342, 9.175, 4.537], [4.923, 1.694, 4.126], [9.432, 4.121, 6.076], [5.918, 8.258, 8.372], [9.389, 0.112, 6.263], [4.121, 10.791, 2.133], [0.074, 1.692, 0.207], [8.308, 6.999, 9.51], [8.205, 2.603, 3.936], [1.188, 6.887, 7.858], [4.554, 9.516, 5.32], [9.707, 0.307, 2.649], [1.564, 4.288, 6.989], [3.168, 8.567, 10.661], [3.175, 1.308, 6.426], [0.656, 5.744, 4.725], [3.293, 0.617, 10.619], [3.72, 3.358, 0.526], [9.465, 7.182, 6.303], [1.086, 10.592, 2.012], [5.967, 10.939, 7.207], [4.497, 3.708, 6.438], [7.242, 10.111, 4.975], [0.8, 9.935, 7.434], [6.951, 4.925, 7.201], [7.138, 2.486, 6.451], [5.629, 8.3, 2.931], [8.616, 10.294, 10.889], [5.352, 5.076, 9.996], [2.446, 3.273, 4.477], [8.466, 7.979, 3.036], [2.106, 5.412, 1.172], [3.891, 6.865, 7.112], [6.46, 7.366, 5.451], [2.873, 8.376, 2.397], [10.939, 3.253, 3.13], [7.891, 4.284, 9.67], [2.321, 2.073, 2.092], [8.352, 2.23, 0.853], [8.743, 5.274, 3.857], [4.605, 6.175, 1.319], [6.412, 4.67, 4.555], [0.427, 9.431, 10.642]], "Sn": [[7.149, 0.715, 0.501], [6.305, 9.073, 6.511], [8.598, 9.89, 3.532], [7.118, 5.821, 10.733], [10.466, 10.853, 0.762], [1.245, 9.176, 3.487], [7.409, 8.842, 9.743], [0.371, 3.871, 5.162]], "W": [[3.764, 1.348, 1.204], [3.705, 5.133, 0.235], [0.884, 5.609, 9.104], [7.807, 3.686, 5.267], [3.821, 2.516, 5.289]]}}, "run_times": ["r²SCAN response to a field in our DFT code, 4 runs (99 to 102 atoms): 30 to 40 s each on one H100."]}